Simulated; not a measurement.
{"formula": "CsRbCa2Bi2", "space_group": "P4mm", "property": "refractive index and optical absorption", "method": {"name": "r²SCAN with spin–orbit coupling, by independent particles, with the shift that would give HSE06's gap without the coupling, and without excitons, local fields or phonons", "program": "dft", "known_error": "In our tests it missed 15 measured gaps of compounds of Tl, Pb or Bi by 0.4 eV on average, mostly too low, and eight refractive indices were 4% too high."}, "notes": ["Each transition is smeared by 0.1 eV, which limits how well an onset is placed.", "The remaining notes are on the crystal's structure and ground state.", "Without spin–orbit coupling, the gap in r²SCAN+rVV10 of a compound of Pb, Bi or Po can be far wider than the real one, as it is in PbTe and Bi₂Te₃.", "With spin–orbit coupling a gap in r²SCAN+rVV10 is usually too narrow, so it needn't be nearer the real one than the gap without."], "caution": "Some of these results are doubtful; see the notes after them.", "structure": {"cell": {"a": 5.454, "c": 8.739}, "sites": [["Cs", "1a", 0, 0, 0], ["Rb", "1b", 0.5, 0.5, 0.2725], ["Ca", "2c", 0.5, 0, 0.6345], ["Bi", "1a", 0, 0, 0.4396], ["Bi", "1b", 0.5, 0.5, 0.8306]], "relaxed_in": "r²SCAN+rVV10", "starting_structure": "a calculated one from the Open Quantum Materials Database"}, "values": {"refractive_index_at_long_wavelengths": 2.65, "electronic_permittivity": 7.05, "refractive_index_at_589_nm": 3.41, "refractive_index_at_589_nm_by_polarisation": {"across c": 3.43, "along c": 3.36}, "birefringence_at_long_wavelengths": 0.025, "birefringence_at_589_nm": 0.076, "abbe_number": null, "onset_of_direct_absorption_at_1_per_μm_eV": 1.41, "onset_above_band_gap_eV": 0.21, "onset_of_direct_absorption_at_10_per_μm_eV": 2.03, "direct_absorption_at_589_nm_per_μm": 13, "efficiency_of_an_ideal_solar_cell_0.5_μm_thick_by_direct_absorption_percent": 26.9}, "ground_state": {"method": "r²SCAN+rVV10", "program": "dft", "energy_above_hull_meV_per_atom": 3, "magnetic_order": "none"}, "notes_on_the_results": {"notes": ["Every transition is moved up by 0.04 eV, which without the coupling would make the least direct gap 1.68 eV, as in HSE06. The coupling narrows r²SCAN's least direct gap by 0.40 eV, to 1.24 eV, which the shift makes 1.28 eV. It narrows r²SCAN's band gap by 0.34 eV, and the same change turns the 1.54 eV in HSE06 into 1.20 eV.", "Some polarisation reaches 1 per μm at 1.37 eV, and at 1.52 eV all of them do, a spread of 0.15 eV. By axis, it is first reached at 1.37 eV across c and 1.52 eV along c.", "Up to 8 eV, the mean ε₂, smoothed by 0.1 eV, has a peak of 11 at 3.3 eV.", "Light of 589 nm lies above the direct gap, so the index there is the real part of a complex one, which we haven't tested and which can change fast with the wavelength. The mean index rises by 0.1679 from 656 to 486 nm, for an Abbe number of 14.3, which doesn't count, since the crystal absorbs at or near those wavelengths.", "Sunlight (AM1.5G) offers 40.0 mA/cm² above the band gap of 1.20 eV, of which a film 500 nm thick on a mirror, with no reflection at its front, absorbs 32.5 by direct transitions. With only the radiative loss of a perfect absorber with that gap, a film's efficiency would be 26.9%.", "Without the coupling, by the same functional and shift, absorption would reach 1 per μm at 1.75 eV, which is 0.21 eV above its band gap of 1.54 eV; the spread between polarisations would be 0.17 eV; at 589 nm the absorption would be 4.4 per μm and the index 3.31; a film's efficiency would be 23.9%."]}, "run_times": {"this_property": ["r²SCAN single point, 2 runs (6 atoms): 8 s (36 k-points) and 18 s (150 k-points) on 4 vCPUs (Intel Xeon).", "r²SCAN single point with band energies, 3 runs (6 atoms, 36 k-points): from 8 s (bands at 10 k-points) to 22 s (bands at 44 k-points) on 4 vCPUs (Intel Xeon), summing to 39 s.", "HSE06 single point with band energies (6 atoms, 75 k-points, bands at 6 k-points): 18 s on 16 vCPUs (Intel Xeon).", "r²SCAN+SOC single point with band energies (6 atoms, 36 k-points, with a search for the band edges over many further k-points): 11 s on 16 vCPUs (Intel Xeon).", "r²SCAN+SOC single point with independent-particle optics (6 atoms, 75 k-points, 9,375-point k-mesh for the optics, 176 bands): 13 min on 16 vCPUs (Intel Xeon).", "r²SCAN single point with independent-particle optics (6 atoms, 75 k-points, 9,375-point k-mesh for the optics, 88 bands): 3.0 min on 16 vCPUs (Intel Xeon).", "r²SCAN single point with independent-particle optics (6 atoms, 64 k-points, 88 bands, k·p interpolation between the k-points): 42 s on 4 vCPUs (Intel Xeon).", "Together these used 4.4 vCPU-hours."]}}